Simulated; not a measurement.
{"formula": "MnTcCl6", "space_group": "C2", "property": "Bader charges", "method": {"name": "r²SCAN+U+rVV10 (U = 1.7 eV on Mn), with Bader's analysis of the density", "program": "our DFT code", "known_error": "In our tests on over 100 crystals, our DFT code's and VASP's mean charges of an element differed by 0.01 e in the median, and by about 0.3 e at most, in perchlorates, where our DFT code's match a calculation with all the electrons."}, "notes": ["A Bader charge is not an oxidation state: in a salt it's usually smaller, and in an alloy it also counts how the atoms share the space.", "Our own script averages the atoms' charges, and gives any maximum of the density on a bond between two like atoms of a non-metal or metalloid to those atoms.", "The remaining notes are on the crystal's structure and ground state.", "r²SCAN+U+rVV10 can choose the wrong magnetic order, or give one to a crystal that really has none."], "caution": "The crystal's structure or ground state is in some doubt; see the notes after the results.", "structure": {"cell": {"a": 6.216, "b": 10.744, "c": 6.134, "beta": 109.64}, "sites": [["Mn", "2a", 0, 0, 0], ["Tc", "2a", 0, 0.6674, 0], ["Cl", "4c", 0.2266, 0.8244, 0.2406], ["Cl", "4c", 0.2387, 0.514, 0.2384], ["Cl", "4c", 0.2337, 0.6641, 0.7659]], "relaxed_in": "r²SCAN+U+rVV10 (U = 1.7 eV on Mn)", "starting_structure": "a guess, made by putting other elements into another crystal's structure, and relaxing or resizing it with learned potentials"}, "values": {"mean_charges_e": {"Mn": 1.46, "Tc": 1.72, "Cl": -0.53}, "mean_basin_volumes_Å3": {"Mn": 11.0, "Tc": 12.3, "Cl": 28.2}}, "ground_state": {"method": "r²SCAN+U+rVV10", "program": "our DFT code", "energy_above_hull_meV_per_atom": 0, "magnetic_order": "antiferromagnetic"}, "notes_on_the_results": {"notes": ["The remaining notes are on the crystal's structure and ground state.", "The crystal has moments on Tc, which has no U, and in our tests on such compounds the gap in r²SCAN+U+rVV10 was typically a third of HSE06's."]}, "run_times": {"this_property": ["Our DFT code, r²SCAN+U+rVV10 single point with Bader charges (16 atoms, 108 k-points, spin-polarised): 52 s on 16 vCPUs (Intel Xeon)."]}}